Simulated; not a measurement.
{"formula": "YO(OH)", "space_group": "P2_1/m", "property": "Seebeck coefficient against doping and temperature", "of": {"carriers": "electrons"}, "method": {"name": "Boltzmann equation at a constant relaxation time, on r²SCAN's bands with spin–orbit coupling", "program": "The DFT code and BoltzTraP2 26.3.1", "known_error": "In our only tests with gaps over 1 eV in r²SCAN, on three oxides and TiCoSb, whose gaps reach 2.2 eV, it fell short of all 14 measured coefficients, typically by a third."}, "notes": ["BoltzTraP2 interpolated the bands from 256 k-points that symmetry leaves distinct, and misses further points near the edges by about 1 meV.", "Each mass is that of one parabolic band with as many electrons and the same conductivity or Seebeck coefficient.", "The values without an axis are for grains of all orientations side by side. In so low a symmetry the axes are the conductivity's principal ones, which are found anew at each doping and temperature.", "While one sign of carrier conducts, the coefficient depends on how the relaxation time changes with energy, and not on its length. The second set of values has scattering in proportion to the density of states, which in doped crystals missed measurements by more, nearly always falling short, and sometimes had the wrong sign.", "Doping only moves the Fermi level in the static crystal's bands, which is crude at 10²¹ per cm³. Phonon drag and polarons are left out, and whether the crystal can be so doped or so heated isn't calculated.", "The remaining notes are on the crystal's structure and ground state.", "The gap in r²SCAN is typically 20 to 30% too narrow, by our tests."], "caution": "The crystal's structure or ground state is in some doubt; see the notes after the results.", "structure": {"cell": {"a": 4.302, "b": 3.639, "c": 5.965, "beta": 108.96}, "sites": [["Y", "2e", 0.1681, 0.25, 0.3111], ["O", "2e", 0.734, 0.25, 0.4493], ["O", "2e", 0.7497, 0.25, 0.9381], ["H", "2e", 0.5198, 0.25, 0.9219]], "relaxed_in": "r²SCAN", "starting_structure": "a calculated one from the Materials Project"}, "values": {"net_doping_per_cm3": [1e+18, 1e+19, 1e+20, 1e+21], "seebeck_coefficient_microvolt_per_K": {"300 K": [-408, -217, -69, -51], "600 K": [-502, -307, -137, -96], "900 K": [-587, -391, -216, -135]}, "seebeck_coefficient_with_scattering_by_density_of_states_microvolt_per_K": {"300 K": [-357, -172, -38, 64], "600 K": [-444, -249, -74, 59], "900 K": [-501, -304, -118, 27]}, "seebeck_coefficient_by_axis_microvolt_per_K": {"best conducting": {"300 K": [-411, -220, -68, -48], "600 K": [-499, -303, -126, -94], "900 K": [-572, -376, -197, -142]}, "second": {"300 K": [-408, -217, -72, -70], "600 K": [-506, -310, -143, -114], "900 K": [-590, -394, -218, -142]}, "third": {"300 K": [-404, -213, -66, -32], "600 K": [-503, -308, -146, -77], "900 K": [-605, -410, -241, -122]}}, "conductivity_over_relaxation_time_1e18_per_ohm_m_s": {"300 K": [0.054, 0.54, 5.0, 22], "600 K": [0.05, 0.49, 4.4, 21], "900 K": [0.04, 0.39, 3.5, 20]}, "conductivity_over_relaxation_time_by_axis_1e18_per_ohm_m_s": {"best conducting": {"300 K": [0.067, 0.67, 6.5, 25], "600 K": [0.062, 0.62, 5.5, 23], "900 K": [0.047, 0.47, 4.1, 22]}, "second": {"300 K": [0.053, 0.53, 4.9, 22], "600 K": [0.049, 0.49, 4.4, 21], "900 K": [0.04, 0.39, 3.6, 20]}, "third": {"300 K": [0.043, 0.42, 3.7, 19], "600 K": [0.038, 0.38, 3.4, 20], "900 K": [0.032, 0.31, 2.9, 20]}}, "fermi_level_above_the_conduction_band_bottom_eV": {"300 K": [-0.06, 0.01, 0.14, 0.38], "600 K": [-0.17, -0.05, 0.12, 0.35], "900 K": [-0.33, -0.14, 0.06, 0.31]}, "conductivity_mass_in_electron_masses": {"300 K": [0.52, 0.52, 0.56, 1.3], "600 K": [0.56, 0.57, 0.64, 1.3], "900 K": [0.71, 0.72, 0.81, 1.4]}, "seebeck_mass_in_electron_masses": {"300 K": [0.51, 0.52, 0.51, 1.7], "600 K": [0.53, 0.54, 0.58, 1.7], "900 K": [0.69, 0.7, 0.79, 1.8]}, "highest_power_factor_over_relaxation_time_1e10_W_per_m_K2_s": {"300 K": 5.6, "600 K": 20, "900 K": 38}, "doping_at_that_power_factor_per_cm3": {"300 K": 1e+21, "600 K": 1e+21, "900 K": 1e+21}, "seebeck_coefficient_at_that_power_factor_microvolt_per_K": {"300 K": -51, "600 K": -96, "900 K": -135}, "with_a_coefficient_of_at_least_100_microvolt_per_K": {"highest_power_factor_over_relaxation_time_1e10_W_per_m_K2_s": {"300 K": 3.0, "600 K": 9.3}, "doping_at_that_power_factor_per_cm3": {"300 K": 3e+19, "600 K": 3e+20}, "seebeck_coefficient_at_that_power_factor_microvolt_per_K": {"300 K": -138, "600 K": -100}}, "gap_of_these_bands_eV": 4.78}, "ground_state": {"method": "r²SCAN", "program": "dft", "energy_above_hull_meV_per_atom": 0, "magnetic_order": "none"}, "notes_on_the_results": {"notes": ["The bands have a gap of 4.78 eV, against a gap of 4.78 eV without spin–orbit coupling.", "Within 0.3 eV of their bottom, the conduction bands have minima at Γ (one valley).", "The highest power factor is sought among the dopings of 10¹⁷ to 10²¹ per cm³ that give the coefficient the carriers' own sign, and leave the Fermi level within 0.5 eV of the gap. At 300, 600 and 900 K it is still rising at one of those limits. At 300 and 600 K its coefficient is under 100 μV/K in size, so the carriers' own conduction of heat would leave a poor thermoelectric.", "The remaining notes are on the crystal's structure and ground state.", "Learned potentials relaxed some other structures of this formula and put them higher, and DFT didn't calculate them, so one may still be lower."]}, "run_times": {"this_property": ["r²SCAN+SOC single point with band energies, 3 runs (8 atoms, 96 k-points): from 6 s (bands at 22 k-points) to 8 s (bands at 135 k-points) on 16 vCPUs (AMD EPYC), summing to 22 s.", "BoltzTraP2, band interpolation and Boltzmann transport (8 atoms, 6 bands, 256 irreducible k-points): 12 s on 4 vCPUs (Intel Xeon).", "BoltzTraP2, band interpolation and search for valleys (8 atoms, 6 bands, 256 irreducible k-points): 6 s on 4 vCPUs (Intel Xeon).", "Together these used 7.1 vCPU-minutes."]}}